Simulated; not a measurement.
{"formula": "Ti3S4", "space_group": "P6_3/m", "property": "surface energy and work function", "of": {"face": "(1 1 -2 0)", "termination": "half a plane of S, with Ti at 0.76 Å beneath it as cut"}, "method": {"name": "r²SCAN on a slab", "program": "dft", "known_error": "In our r²SCAN tests, work functions were 0.2 eV too low on average and up to 0.7 (37 faces of 16 crystals), and five elements' mean surface energies within 21% of measurement; compounds' are untested."}, "notes": ["The surface stress is rough: in our test on one face of a metal, it went from 0.8 to 1.9 N/m with the mesh and the thickness.", "The cut leaves half of one plane on each side, and a face that ends in a whole plane can have very different values.", "The cut breaks 14.3 Ti–S (2.44 to 2.51 Å) and 10.7 Ti–Ti (3.13 to 3.17 Å) bonds per nm², for the two new faces together.", "The slab is bare and stoichiometric. A learned potential (PET-OMat) chose its cut and starting positions, from which r²SCAN relaxed it. A reconstruction may have been missed, and no other thickness was tried."], "caution": "The crystal's structure or ground state is in some doubt; see the notes after the results.", "structure": {"cell": {"a": 9.475, "c": 3.412}, "sites": [["Ti", "6h", 0.4867, 0.1337, 0.25], ["S", "2c", "1/3", "2/3", 0.25], ["S", "6h", 0.3578, 0.3091, 0.25]], "relaxed_in": "r²SCAN", "starting_structure": "a guess, made by putting other elements into another crystal's structure, and relaxing or resizing it with learned potentials", "slab": {"atoms": 42, "thickness_A": 14.2, "surface_cell": {"a": 3.41, "b": 16.41, "gamma": 90.0}}}, "values": {"surface_energy_J_per_m2": 0.82, "work_function_eV": 4.51, "tensile_surface_stress_averaged_over_directions_N_per_m": 1.6, "outer_atoms_move_out_from_slab_middle_A": {"S": 0.09}}, "ground_state": {"method": "r²SCAN", "program": "dft", "energy_above_hull_meV_per_atom": 0, "magnetic_order": "none"}, "notes_on_the_results": {"notes": ["The remaining notes are on the crystal's structure and ground state.", "Only estimates put some other structures of this formula higher, so one may still be lower. They rest partly on a stored DFT result in the DFT code's r²SCAN+rVV10, shifted by a fit to the scale of the DFT code's r²SCAN, and partly on a structure that a learned potential relaxed, and DFT didn't."]}, "run_times": {"this_property": ["The learned potential PET-OMat, first guess at the structure, which DFT may not use (14 atoms): 9 s on 4 vCPUs (AMD EPYC).", "The learned potential PET-OMat, screening and relaxations of candidate slabs, 3 runs (at most 112 atoms): from 49 s (1 face) to 3.9 min (13 faces) on 16 vCPUs (Intel Xeon), summing to 5.7 min.", "r²SCAN relaxation in a fixed cell, 3 runs (cell with vacuum): from 45 s (42 atoms, 33 k-points, 6 steps) to 97 s (70 atoms, 12 k-points, 5 steps) on 16 vCPUs (AMD EPYC), summing to 3.4 min.", "r²SCAN single point, 6 runs: from 22 s (14 atoms, 768 k-points) to 1.9 min (70 atoms, 24 k-points, cell with vacuum) on 16 vCPUs (AMD EPYC), summing to 5.0 min.", "Together these used 3.8 vCPU-hours.", "These runs were for 3 cuts of its faces together."]}}